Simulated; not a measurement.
{"material": "amorphous Mg₀.₆Ta₀.₄O₁.₆ on GaN", "family": "amorphous insulators on GaN and silicon carbide", "design": {"channel": "GaN", "host": "Mg", "guest": "Ta", "share": 0.4, "nitrogen": 0}, "what": "one cell of amorphous Mg₀.₆Ta₀.₄O₁.₆", "formula": "Mg27Ta18O72", "method": "Quenched from the melt with the learned potential PET-MAD, which also gave the vibrations, and relaxed with its cell in r²SCAN (our DFT code). The gap with vibrations is from one snapshot, so its difference from the gap at rest is noisy. A gap is at Γ. It passes over one filled level for every 20 anions, and up to as many empty ones that are spread over fewer than ten atoms. The optical permittivity is from r²SCAN in VASP.", "check_against_measurements": {"summary": "Barriers for holes were compared with 18 photoemission values from three groups, mostly of simple oxides on GaN. A change of insulator within one group's values was 0.63 eV off, against 1.03 eV for predicting no change, but among the metal oxides alone it was hardly better than predicting no change. Barriers for electrons failed the same check (1.6 eV off, no better than no change), and oxynitrides, the interface's own dipole and the other properties are unchecked.", "properties": {"barrier for holes": {"bar": "missed, with an error in a change of 0.63 eV, where 0.5 was allowed and predicting no change gives 1.03", "least_change_taken_as_resolved": "0.65 eV"}}, "failed": {"barrier for electrons": "an error in a change of 1.63 eV, against a bar of 0.50 and 1.60 for predicting no change"}}, "known_limit": "Against 12 measured cases on GaN and SiC, ten of this method's conduction edges were within about 0.8 eV, as often high as low. MgO's was about 3 eV too low, and that of an oxide of Al and Ti 1.5 eV too high. So a change in the barrier for electrons between insulators was no better than predicting none.", "caveats": ["By our own rule, a cell is partly crystallised if its cations' strongest Bragg peak is over half a perfect crystal's. Glassy ones have 0.15 to 0.4 of it, and some lie between.", "The hybrid's gaps of these glasses can miss those of real films by about 2 eV either way. Silica's is 9.9 eV against a measured 8.9 (Afanas'ev and Stesmans, 2000), and MgO's barriers on GaN are 2.3 eV for holes and 0.1 for electrons, against a measured 1.2 and 2.8 (Supardan and colleagues, 2019)."], "quench_ps": 14.4, "partly_crystallised": false, "density_g_cm3": 5.514, "optical_permittivity_zz": 3.247, "gap_ev": {"r2scan": 4.148, "hse06": 5.248, "dielectric_dependent_pbe0": 6.556, "dielectric_dependent_pbe0_with_vibrations": 6.682}, "cations": {"Mg": {"anions_around": 4.963, "median_bond_angstrom": 2.037}, "Ta": {"anions_around": 5.5, "median_bond_angstrom": 1.957}}, "largest_force_left_ev_angstrom": 0.048, "structure_from_learned_potential": {"lattice_angstrom": [[11.543, 0.0, 0.0], [0.0, 11.543, 0.0], [0.0, 0.0, 11.543]], "sites_fractional": [["O", 0.329, 0.0911, 0.465], ["Mg", 0.2509, 0.3854, 0.2047], ["O", 0.9596, 0.6194, 0.1468], ["O", 0.5561, 0.7544, 0.6813], ["Mg", 0.9188, 0.7819, 0.127], ["O", 0.1857, 0.2676, 0.8631], ["Mg", 0.4955, 0.3523, 0.7018], ["O", 0.8094, 0.3851, 0.9117], ["O", 0.1097, 0.4748, 0.279], ["Mg", 0.4082, 0.7467, 0.5844], ["O", 0.9482, 0.1951, 0.9056], ["O", 0.1152, 0.9429, 0.4953], ["O", 0.4963, 0.8734, 0.3449], ["O", 0.8454, 0.6432, 0.622], ["O", 0.3944, 0.7772, 0.136], ["O", 0.5431, 0.9933, 0.6226], ["O", 0.3994, 0.1017, 0.2288], ["O", 0.2808, 0.0562, 0.7381], ["Mg", 0.3867, 0.7415, 0.3023], ["Mg", 0.6515, 0.8787, 0.576], ["O", 0.5317, 0.0671, 0.9686], ["O", 0.4232, 0.2095, 0.6266], ["O", 0.7518, 0.3965, 0.2748], ["O", 0.1309, 0.7644, 0.7517], ["O", 0.421, 0.2944, 0.9064], ["Mg", 0.5569, 0.1655, 0.2161], ["Ta", 0.4972, 0.6478, 0.7937], ["O", 0.5576, 0.2992, 0.1028], ["Mg", 0.366, 0.9827, 0.3443], ["Mg", 0.146, 0.1071, 0.4444], ["O", 0.8971, 0.5653, 0.3979], ["Ta", 0.3925, 0.0391, 0.6165], ["O", 0.9177, 0.3588, 0.6896], ["Mg", 0.9074, 0.4795, 0.2376], ["Ta", 0.0961, 0.5277, 0.4343], ["O", 0.3268, 0.3929, 0.7324], ["O", 0.729, 0.1851, 0.0117], ["Mg", 0.101, 0.1197, 0.8846], ["O", 0.339, 0.3508, 0.3428], ["Ta", 0.2779, 0.3973, 0.9018], ["O", 0.5802, 0.231, 0.3747], ["O", 0.7285, 0.7675, 0.2142], ["O", 0.2636, 0.2588, 0.0901], ["Ta", 0.6735, 0.698, 0.065], ["O", 0.9703, 0.9774, 0.3194], ["Ta", 0.0938, 0.8523, 0.3597], ["O", 0.111, 0.6899, 0.3933], ["Mg", 0.1154, 0.5711, 0.1185], ["O", 0.4114, 0.6549, 0.4463], ["Mg", 0.2345, 0.5209, 0.6708], ["Mg", 0.7488, 0.8029, 0.8639], ["O", 0.555, 0.4913, 0.3146], ["O", 0.6828, 0.7538, 0.4485], ["O", 0.74, 0.4, 0.5275], ["O", 0.9532, 0.4005, 0.0899], ["Ta", 0.4043, 0.4982, 0.3929], ["Mg", 0.2448, 0.6882, 0.8559], ["O", 0.0583, 0.5767, 0.6071], ["O", 0.6434, 0.662, 0.8875], ["O", 0.4119, 0.5342, 0.926], ["O", 0.105, 0.0679, 0.0493], ["O", 0.6381, 0.0137, 0.1899], ["Mg", 0.2708, 0.2312, 0.7151], ["Ta", 0.2616, 0.1082, 0.1371], ["O", 0.9153, 0.1788, 0.1627], ["O", 0.7266, 0.532, 0.0556], ["O", 0.1433, 0.2118, 0.5998], ["Ta", 0.3708, 0.6216, 0.0659], ["O", 0.9609, 0.5893, 0.8532], ["O", 0.1599, 0.0898, 0.2674], ["Mg", 0.8773, 0.9993, 0.4591], ["Mg", 0.7098, 0.0079, 0.0239], ["Mg", 0.1719, 0.9211, 0.6752], ["O", 0.6314, 0.276, 0.8089], ["O", 0.19, 0.523, 0.8406], ["O", 0.9303, 0.8116, 0.4364], ["O", 0.3243, 0.8878, 0.5912], ["O", 0.8227, 0.7277, 0.9988], ["O", 0.9617, 0.1484, 0.4645], ["Mg", 0.6185, 0.4515, 0.1574], ["Ta", 0.8737, 0.2728, 0.0209], ["Mg", 0.6759, 0.4849, 0.8827], ["Ta", 0.9884, 0.2499, 0.5861], ["O", 0.8727, 0.9514, 0.0929], ["O", 0.2548, 0.8577, 0.3113], ["O", 0.4938, 0.4096, 0.506], ["Ta", 0.561, 0.2233, 0.9518], ["O", 0.5359, 0.607, 0.1092], ["O", 0.7168, 0.9762, 0.4115], ["O", 0.2446, 0.4993, 0.4919], ["O", 0.8155, 0.929, 0.6063], ["O", 0.0439, 0.9993, 0.7695], ["O", 0.3469, 0.5716, 0.24], ["O", 0.7711, 0.9772, 0.8587], ["Mg", 0.2305, 0.8391, 0.121], ["Mg", 0.8907, 0.5447, 0.0025], ["Mg", 0.4543, 0.8973, 0.0036], ["Ta", 0.9886, 0.0362, 0.1653], ["O", 0.6222, 0.8466, 0.01], ["O", 0.0094, 0.3869, 0.4843], ["O", 0.4089, 0.7453, 0.9139], ["O", 0.8959, 0.8088, 0.7718], ["O", 0.2538, 0.4782, 0.0615], ["O", 0.35, 0.6449, 0.708], ["O", 0.0698, 0.853, 0.1843], ["Mg", 0.8055, 0.2708, 0.7804], ["Mg", 0.4195, 0.2442, 0.4549], ["O", 0.2122, 0.6924, 0.0337], ["O", 0.3063, 0.9758, 0.0484], ["Mg", 0.8823, 0.4747, 0.5785], ["Ta", 0.8301, 0.696, 0.4694], ["Ta", 0.6492, 0.3766, 0.4007], ["Ta", 0.6489, 0.8946, 0.2966], ["Ta", 0.9914, 0.6798, 0.7325], ["Ta", 0.8821, 0.9879, 0.7426], ["O", 0.8761, 0.1445, 0.6805], ["O", 0.563, 0.5029, 0.753]]}, "structure_after_r2scan": {"lattice_angstrom": [[11.526, -0.223, 0.204], [-0.223, 11.57, 0.113], [0.204, 0.113, 11.447]], "sites_fractional": [["O", 0.3299, 0.1014, 0.4739], ["Mg", 0.2453, 0.3812, 0.2097], ["O", 0.9544, 0.6183, 0.143], ["O", 0.5599, 0.7606, 0.6693], ["Mg", 0.9194, 0.7794, 0.122], ["O", 0.1938, 0.261, 0.8679], ["Mg", 0.5051, 0.3613, 0.69], ["O", 0.8186, 0.3897, 0.9172], ["O", 0.1047, 0.4752, 0.2762], ["Mg", 0.4149, 0.7507, 0.5747], ["O", 0.9552, 0.2005, 0.9101], ["O", 0.1244, 0.9476, 0.4958], ["O", 0.4925, 0.866, 0.3491], ["O", 0.8343, 0.6321, 0.6334], ["O", 0.3889, 0.7723, 0.1302], ["O", 0.552, 0.0021, 0.6473], ["O", 0.3932, 0.0823, 0.2433], ["O", 0.2866, 0.0481, 0.7398], ["Mg", 0.3778, 0.7399, 0.2975], ["Mg", 0.6532, 0.8932, 0.5767], ["O", 0.531, 0.0665, 0.9682], ["O", 0.433, 0.2131, 0.6298], ["O", 0.7513, 0.3969, 0.2682], ["O", 0.1353, 0.7668, 0.743], ["O", 0.4229, 0.2947, 0.9125], ["Mg", 0.5507, 0.1535, 0.2222], ["Ta", 0.5018, 0.6504, 0.7858], ["O", 0.557, 0.2901, 0.1076], ["Mg", 0.3579, 0.9677, 0.378], ["Mg", 0.1517, 0.1132, 0.4517], ["O", 0.8935, 0.5697, 0.4026], ["Ta", 0.4048, 0.0452, 0.6227], ["O", 0.9186, 0.3622, 0.691], ["Mg", 0.9092, 0.48, 0.2434], ["Ta", 0.0976, 0.535, 0.4308], ["O", 0.3353, 0.3933, 0.7279], ["O", 0.7318, 0.187, 0.0047], ["Mg", 0.1007, 0.1166, 0.8927], ["O", 0.3333, 0.3504, 0.3472], ["Ta", 0.283, 0.397, 0.8971], ["O", 0.5752, 0.2306, 0.374], ["O", 0.7147, 0.7664, 0.2107], ["O", 0.2648, 0.2442, 0.1132], ["Ta", 0.6686, 0.6998, 0.0618], ["O", 0.9457, 0.9594, 0.3276], ["Ta", 0.0888, 0.8593, 0.3621], ["O", 0.1155, 0.6924, 0.3818], ["Mg", 0.1023, 0.5501, 0.1031], ["O", 0.4129, 0.6538, 0.4411], ["Mg", 0.2414, 0.519, 0.6667], ["Mg", 0.7511, 0.8054, 0.8606], ["O", 0.5575, 0.4914, 0.3089], ["O", 0.6963, 0.7687, 0.4457], ["O", 0.7351, 0.3913, 0.5264], ["O", 0.965, 0.405, 0.0894], ["Ta", 0.4043, 0.4996, 0.3873], ["Mg", 0.2431, 0.6867, 0.8495], ["O", 0.0538, 0.5807, 0.6015], ["O", 0.6424, 0.666, 0.88], ["O", 0.414, 0.533, 0.9174], ["O", 0.1021, 0.0653, 0.0577], ["O", 0.6373, 0.0089, 0.1905], ["Mg", 0.2757, 0.2295, 0.7161], ["Ta", 0.26, 0.0916, 0.1511], ["O", 0.9101, 0.1757, 0.1677], ["O", 0.717, 0.5334, 0.0436], ["O", 0.1472, 0.2234, 0.6052], ["Ta", 0.3679, 0.6185, 0.0593], ["O", 0.9687, 0.5966, 0.8543], ["O", 0.1446, 0.0674, 0.2794], ["Mg", 0.8588, 0.0267, 0.4559], ["Mg", 0.7098, 0.0078, 0.0238], ["Mg", 0.175, 0.924, 0.6674], ["O", 0.6359, 0.2959, 0.814], ["O", 0.1919, 0.5174, 0.8368], ["O", 0.954, 0.7966, 0.4742], ["O", 0.3434, 0.8974, 0.5635], ["O", 0.8218, 0.7295, 0.9952], ["O", 0.9731, 0.1532, 0.4654], ["Mg", 0.6155, 0.4469, 0.1522], ["Ta", 0.8793, 0.2762, 0.025], ["Mg", 0.678, 0.4812, 0.8717], ["Ta", 0.9929, 0.2571, 0.5879], ["O", 0.8698, 0.9493, 0.0934], ["O", 0.2518, 0.8567, 0.3061], ["O", 0.4933, 0.4108, 0.5029], ["Ta", 0.5609, 0.224, 0.9546], ["O", 0.5289, 0.6037, 0.1038], ["O", 0.698, 0.9904, 0.4175], ["O", 0.2426, 0.5019, 0.4893], ["O", 0.8173, 0.9408, 0.6019], ["O", 0.0493, 0.0054, 0.7661], ["O", 0.3446, 0.5658, 0.2388], ["O", 0.7779, 0.9786, 0.8592], ["Mg", 0.2243, 0.8285, 0.1206], ["Mg", 0.884, 0.5464, 0.0005], ["Mg", 0.4528, 0.896, 0.0028], ["Ta", 0.9805, 0.0328, 0.1725], ["O", 0.621, 0.8467, 0.0037], ["O", 0.0053, 0.3905, 0.4808], ["O", 0.4083, 0.7419, 0.9097], ["O", 0.8985, 0.8121, 0.7613], ["O", 0.2544, 0.4685, 0.059], ["O", 0.3525, 0.6486, 0.7028], ["O", 0.0639, 0.8556, 0.1865], ["Mg", 0.8094, 0.2697, 0.7906], ["Mg", 0.4161, 0.2499, 0.4558], ["O", 0.2079, 0.6819, 0.0311], ["O", 0.3023, 0.971, 0.0483], ["Mg", 0.8763, 0.4716, 0.5757], ["Ta", 0.8318, 0.6956, 0.4821], ["Ta", 0.6463, 0.376, 0.3983], ["Ta", 0.6463, 0.892, 0.3038], ["Ta", 0.9922, 0.6826, 0.7259], ["Ta", 0.8883, 0.9896, 0.7387], ["O", 0.879, 0.1492, 0.684], ["O", 0.5689, 0.5112, 0.7403]]}, "run_times": ["r²SCAN and HSE06 on the channel's crystal in our DFT code (4 atoms): 11 s on 16 vCPUs (Intel Xeon).", "melt, quench and vibrations of the glass with PET-MAD, 6 runs (117 atoms): 2,294 to 2,632 s each on 4 vCPUs (AMD EPYC).", "r²SCAN relaxation of the glass in our DFT code, 6 runs (117 atoms): 145 to 915 s each on 16 vCPUs (AMD EPYC, Intel Xeon).", "levels of the glass in our DFT code, once with HSE06 and twice with dielectric-dependent PBE0, 6 runs (117 atoms): 263 to 670 s each on 16 vCPUs (AMD EPYC, Intel Xeon).", "melt and quench of the insulator on the channel with PET-MAD, 10 runs (294 atoms): 1,460 to 2,778 s each on 16 vCPUs (AMD EPYC).", "r²SCAN relaxation of the stack in our DFT code, 10 runs (384 atoms): 321 to 833 s each on 16 vCPUs (AMD EPYC, Intel Xeon)."]}